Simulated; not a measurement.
{"formula": "V2O5", "space_group": "Fdd2", "property": "relaxed structure and formation energy", "method": {"name": "r²SCAN", "program": "dft", "known_error": "On oxides and halides in our tests, it missed measured formation enthalpies by 0.07 eV per atom and volumes by 1% on average. Its competing phases and elements may have used one too. Put on one zero, their energies agreed within 0.13 meV per atom in nine of ten, but about one magnetic run in fifty ended in another state."}, "notes": ["A learned potential took the relaxation's first steps, and DFT finished it. No distortion of lower symmetry was looked for, except any that an order of spins or orbitals brings, so the crystal may be unstable against one.", "The hull is built from a list of measured and predicted phases of these elements, in the same method. Most of those were relaxed by a learned potential and then loosely by DFT, which in a few left the potential's cell as it was.", "In our tests the cohesive energies of 22 transition metals missed by 0.4 eV per atom on average, and a compound carries its elements' errors in proportion.", "A label such as O1 counts that element's sites, in the structure's order.", "The formation energy is relative to bcc V and O₂ molecules.", "In our tests on thirteen oxides of pentavalent V, the gap in r²SCAN was from 13% narrower than the measured one to 30% wider, and more often wider."], "caution": "Some of these results are doubtful; see the notes after them.", "structure": {"cell": {"a": 10.146, "b": 19.975, "c": 5.525}, "sites": [["V", "16b", 0.0423, 0.0802, 0], ["O", "8a", 0, 0, 0.1127], ["O", "16b", 0.1018, 0.372, 0.4539], ["O", "16b", 0.1345, 0.3213, 0.0006]], "relaxed_in": "r²SCAN", "before_relaxation": {"source": "a calculated one from the Alexandria database", "space_group": "Fdd2", "cell": {"a": 10.115, "b": 20.087, "c": 5.797}, "sites": [["V", "16b", 0.06, 0.0785, 0], ["O", "8a", 0, 0, 0.1088], ["O", "16b", 0.0773, 0.3667, 0.4507], ["O", "16b", 0.115, 0.3155, 0.0089]]}}, "values": {"formation_energy_eV_per_atom": -2.426, "energy_above_hull_meV_per_atom": 52, "cohesive_energy_eV_per_atom": 5.79, "band_gap_eV": 3.19, "gap_is_direct": false, "least_direct_gap_eV": 3.21, "density_g_per_cm3": 2.16, "volume_Å3_per_atom": 19.99, "magnetic_order": "none", "dimensions_of_bonding": 3, "is_polar": true, "nearest_neighbours_Å": {"V–O": 1.57}, "neighbours": {"V": "4 O (1 at 1.57, 1 at 1.76 and 2 at 1.77 Å) [VO₄ tetrahedron, uneven bonds]", "O1": "2 V at 1.77 Å (139° apart)", "O2": "2 V at 1.76 and 1.77 Å (148° apart)", "O3": "1 V at 1.57 Å"}, "shortest_distances_of_other_pairs_Å": {"V–V": 3.32}, "lowest_mixture_of_other_formulas": [{"formula": "V5O12", "space_group": "P2_1/c", "share_of_atoms": 0.971, "formation_energy_eV_per_atom": -2.481, "structure_is_from": "the Materials Project"}, {"formula": "O2", "space_group": "C2/m", "share_of_atoms": 0.029, "formation_energy_eV_per_atom": -0.028, "structure_is_from": "the Materials Project"}], "energy_above_that_mixture_meV_per_atom": -15}, "measured": ["Measured on V2O5 (Pmmn): band gap 2.1 eV.", "Measured on V2O5 (Pmmn): cohesive energy 5.6292 eV per atom (0 K).", "Measured on V2O5 (orthorhombic, Pmmn): cohesive energy 3802 kJ/mol (atomization energy at 0 K).", "Measured on V2O5 (rhombic, Pmmn): density 3.357 g/cm³ (291 K).", "Measured on V2O5 (shcherbinaite, Pmmn): density 3.36 g/cm³ (synthetic).", "Measured on V2O5 (orthorhombic, Pmmn): formation enthalpy -1551 kJ/mol (298 K).", "Measured on V2O5 (Pmmn): formation enthalpy -370.6 kcal/mol (298.15 K).", "Measured on V2O5 (Pmmn): formation enthalpy -370.6 kcal/mol, or -2.296 eV/atom (298.15 K).", "Measured on V2O5 (orthorhombic, Pmmn): optical gap 2.2 eV (single crystal, optical absorption edge).", "Measured on V2O5 (Pmmn): optical gap 2.31 eV (powder, diffuse reflectance).", "Measured on V2O5 (Pmmn): smallest direct gap 2.3 eV (powder, diffuse reflectance).", "Measured on V2O5 (Pmmn): volume 12.91 Å³/atom (diffraction).", "Measured on V2O5 (Pmmn): volume 12.65 Å³/atom (diffraction).", "Measured on V2O5 (Pmmn): volume 12.80 Å³/atom (292 K, diffraction)."], "notes_on_the_results": {"notes": ["In a separate calculation of its elastic constants at 0 K, a strain lowered the structure's energy, so it came out mechanically unstable. These values are for it undistorted.", "The crystal lies 52 meV per atom above another structure of this formula, one from our own calculations in space group P4/n. That structure has a formation energy of −2.478 eV per atom and 12.6 Å³ per atom, and is listed with 14 atoms in its primitive cell. On its own mesh of k-points, that structure's gap is 1.5 eV in r²SCAN.", "Another structure of this formula, a measured one (COD 2020756) in space group Pmmn, lies 40 meV per atom below the crystal.", "No moments survive from a start with parallel spins.", "The band gap is indirect, from Γ to a point near k = (0.39, 0, 0). At their nearest, the two edges' k-points lie 0.24 Å⁻¹ apart. The least direct gap lies at a point near k = (0.33, 0, 0). Here k is in the reciprocal axes of the conventional cell."]}, "run_times": {"relaxation_and_ground_state": ["The learned potential PET-OMat, first guess at the structure, which DFT may not use (14 atoms): 14 s on 4 vCPUs (AMD EPYC).", "r²SCAN single point, 2 runs (14 atoms): 14 s (32 k-points, spin-polarised) and 23 s (160 k-points) on 4 vCPUs (AMD EPYC).", "r²SCAN relaxation, 2 runs (14 atoms): 12 s (48 k-points, 2 steps) and 21 s (32 k-points, 9 steps) on 4 vCPUs (AMD EPYC).", "r²SCAN single point with band energies (14 atoms, 48 k-points, bands at 60 k-points): 9 s on 16 vCPUs (AMD EPYC).", "r²SCAN single point with band energies (14 atoms, 48 k-points, bands at 12 k-points): 12 s on 4 vCPUs (AMD EPYC).", "Together these used 8.8 vCPU-minutes."]}}